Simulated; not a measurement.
{"formula": "Tl2Sn2Se3", "space_group": "C2/m", "property": "electric field gradients and quadrupole couplings", "method": {"name": "r²SCAN+rVV10", "program": "dft", "known_error": "These runs use's own PAW data, which differ from the ground state's."}, "notes": ["The gradients are for atoms at rest. Vzz is the tensor's principal value of largest size. A site's number counts its element's sites in the structure's order.", "Spin–orbit coupling is left out, which can move the gradients at and beside Tl and Sn. In our tests it moved some heavy elements' by next to nothing, and Bi's in Bi₂Se₃ by over half.", "We haven't compared a gradient at Tl with measurement, so the known error doesn't cover it."], "caution": "Some of these results are doubtful; see the notes after them.", "values": {"sites": {"Tl": {"Vzz_1e21_V_per_m2": -9.52, "asymmetry": 0.29}, "Sn": {"Vzz_1e21_V_per_m2": -15.2, "asymmetry": 0.01}, "Se1": {"Vzz_1e21_V_per_m2": -11.3, "asymmetry": 0.12, "Vzz_axis": "towards a neighbouring Tl"}, "Se2": {"Vzz_1e21_V_per_m2": 8.34, "asymmetry": 0.01, "Vzz_axis": "at 13° to its shortest bond (to Sn)"}}}, "structure": {"cell": {"a": 14.085, "b": 4.236, "c": 6.827, "beta": 94.75}, "sites": [["Tl", "4i", 0.109, 0, 0.4093], ["Sn", "4i", 0.3708, 0, 0.1339], ["Se", "2a", 0, 0, 0], ["Se", "4i", 0.2729, 0, 0.7781]], "relaxed_in": "r²SCAN+rVV10", "starting_structure": "a calculated one from the Alexandria database"}, "ground_state": {"method": "r²SCAN+rVV10", "program": "dft", "energy_above_hull_meV_per_atom": 16, "magnetic_order": "none"}, "notes_on_the_results": {"notes": ["By Löwdin's projections in the DFT code, Se1's p orbital along the axis of Vzz holds 1.58 electrons, and the two across it 1.48 each on average; Se2's p orbital along the axis of Vzz holds 1.42 electrons, and the two across it 1.54 each on average. These counts move charge from anions to cations, so they compare only between sites with like neighbours, and to about 0.03 electron. In our tests an imbalance of under 0.2 electron followed the gradient poorly.", "At Tl and Sn, a coarser mesh of k-points may change the gradient by up to a quarter, or by 0.04 × 10²¹ V/m² where it is small.", "The remaining notes are on the crystal's structure and ground state.", "The ground state's bands, in r²SCAN+rVV10, touch or overlap only slightly, and that functional can close a real gap."]}, "run_times": {"this_property": ["r²SCAN+rVV10 single point with electric field gradients (7 atoms, 2,000 k-points): 43 s on 16 vCPUs (Intel Xeon).", "r²SCAN+rVV10 single point with electric field gradients on a coarser k-mesh as a check (7 atoms, 1,024 k-points): 67 s on 4 vCPUs (Intel Xeon).", "r²SCAN+rVV10 single point (7 atoms, 200 k-points): 47 s on 4 vCPUs (Intel Xeon).", "Together these used 19 vCPU-minutes."]}}